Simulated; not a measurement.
{"formula": "Ba2Pb2YCu3O8", "space_group": "P222_1", "property": "relaxed structure and formation energy", "method": {"name": "r²SCAN", "program": "dft", "known_error": "On oxides and halides in our tests, it missed measured formation enthalpies by 0.07 eV per atom and volumes by 1% on average. Its competing phases and elements may have used any of our builds. Put on one zero, their energies agreed within 0.13 meV per atom in nine of ten, but about one magnetic run in fifty ended in another state."}, "notes": ["A learned potential took the relaxation's first steps, and DFT finished it. No distortion of lower symmetry was looked for, except any that an order of spins or orbitals brings, so the crystal may be unstable against one.", "The values with spin–orbit coupling rest on a further run, with no atom moved and the spins started along c. All the others leave it out. In our tests on four compounds of Pb, formation energies lay 0.12 eV per atom below measured enthalpies on average without the coupling, and 0.03 below with it.", "The hull is built from a list of measured and predicted phases of these elements, in the same method. Most of those were relaxed by a learned potential and then loosely by DFT, which in a few left the potential's cell as it was.", "In our tests the cohesive energies of 22 transition metals missed by 0.4 eV per atom on average, and a compound carries its elements' errors in proportion.", "Without spin–orbit coupling, which lowers free atoms of Tl, Pb, Bi and Po, the cohesive energy is too high.", "A label such as Cu1 counts that element's sites, in the structure's order.", "r²SCAN binds monovalent Cu in oxides too weakly against divalent Cu and the metal, by about 0.1 eV for each Cu atom in our test against measurement. So it makes Cu₂O unstable against CuO and Cu, though the real one is stable.", "r²SCAN can choose the wrong magnetic order, or give one to a crystal that really has none."], "caution": "Some of these results are doubtful; see the notes after them.", "values": {"formation_energy_eV_per_atom": -1.912, "energy_above_hull_meV_per_atom": 1, "cohesive_energy_eV_per_atom": 4.93, "band_gap_eV": 0.41, "gap_is_direct": true, "least_direct_gap_eV": 0.41, "density_g_per_cm3": 7.46, "volume_Å3_per_atom": 15.26, "magnetic_order": "antiferromagnetic", "kind_of_order_is_decided_in_this_method": true, "net_moment_μB_per_formula_unit": 0.0, "formation_energy_with_spin_orbit_eV_per_atom": -1.884, "band_gap_with_spin_orbit_eV": 0.34, "dimensions_of_bonding": 3, "is_polar": false, "nearest_neighbours_Å": {"Cu–O": 1.84, "Pb–O": 2.18, "Y–O": 2.4, "Ba–O": 2.77}, "neighbours": {"Ba": "9 O at 2.77 to 2.94 Å", "Pb": "4 O (3 at 2.18 to 2.52 and 1 at 2.95 Å) [PbO₄, all to one side, with angles of 81 to 167°; 1 more O at 3.18 Å]", "Y": "8 O (4 at 2.40 and 4 at 2.41 Å) [YO₈ cube]", "Cu1": "2 O at 1.84 Å (176° apart)", "Cu2": "5 O (4 at 1.94 and 1 at 2.59 Å) [CuO₄ square]", "O1, O2, O3 and O4": "2 Cu at 1.94 Å (170° apart), 2 Y at 2.40 to 2.41 Å and 2 Ba at 2.93 to 2.94 Å", "O5": "1 Cu at 1.84 Å, 3 Pb (1 at 2.31, 1 at 2.52 and 1 at 2.95 Å) and 1 Ba at 2.77 Å", "O6": "1 Pb at 2.18 Å, 1 Cu at 2.59 Å and 4 Ba at 2.77 to 2.81 Å"}, "shortest_distances_of_other_pairs_Å": {"Pb–Cu": 3.14, "Y–Cu": 3.15, "Cu–Cu": 3.2, "Ba–Cu": 3.4, "Pb–Pb": 3.62, "Ba–Y": 3.64, "Ba–Pb": 3.82, "Ba–Ba": 3.85, "Y–Y": 3.86}, "lowest_mixture_of_other_formulas": [{"formula": "Ba2PbYCu3O7", "space_group": "Cm", "share_of_atoms": 0.875, "formation_energy_eV_per_atom": -2.007, "structure_is_from": "the Materials Project"}, {"formula": "PbO", "space_group": "P4/nmm", "share_of_atoms": 0.125, "formation_energy_eV_per_atom": -1.248, "structure_is_from": "the Materials Project"}], "energy_above_that_mixture_meV_per_atom": 1}, "structure": {"cell": {"a": 5.436, "b": 16.364, "c": 5.49}, "sites": [["Ba", "4e", 0.2505, 0.2226, 0.0009], ["Pb", "4e", 0.2396, 0.3895, 0.4878], ["Y", "2a", 0.25, 0, 0], ["Cu", "2b", 0.2335, 0.5, 0], ["Cu", "4e", 0.2499, 0.0977, 0.5002], ["O", "2c", 0, 0.0876, 0.25], ["O", "2c", 0, 0.9128, 0.25], ["O", "2d", 0.5, 0.0876, 0.25], ["O", "2d", 0.5, 0.9129, 0.25], ["O", "4e", 0.2214, 0.3901, 0.067], ["O", "4e", 0.2486, 0.2561, 0.5027]], "relaxed_in": "r²SCAN", "before_relaxation": {"source": "a calculated one from the Materials Project", "space_group": "P222_1", "cell": {"a": 5.499, "b": 16.569, "c": 5.561}, "sites": [["Ba", "4e", 0.2495, 0.2233, 0.0023], ["Pb", "4e", 0.2392, 0.39, 0.4911], ["Y", "2a", 0.2503, 0, 0], ["Cu", "2b", 0.2319, 0.5, 0], ["Cu", "4e", 0.2501, 0.0993, 0.5004], ["O", "2c", 0, 0.0877, 0.25], ["O", "2c", 0, 0.9127, 0.25], ["O", "2d", 0.5, 0.0876, 0.25], ["O", "2d", 0.5, 0.913, 0.25], ["O", "4e", 0.2173, 0.3907, 0.0704], ["O", "4e", 0.252, 0.2565, 0.5058]]}}, "notes_on_the_results": {"notes": ["Through its 9 O, Ba shares faces with 4 Ba, 1 Y and 4 Cu, edges with 3 Pb, and corners with 4 Ba, 1 Pb, 4 Y and 1 Cu. Through its 4 O, Pb shares edges with 3 Ba and 2 Pb, and corners with 1 Ba, 2 Pb (Pb–O–Pb 167°) and 4 Cu. Through its 8 O, Y shares faces with 2 Ba, edges with 4 Y and 8 Cu, and corners with 8 Ba. Through its 2 O, Cu1 shares corners with 2 Ba and 6 Pb. Through its 5 O, Cu2 shares faces with 4 Ba, edges with 4 Y, and corners with 1 Pb and 4 Cu (Cu–O–Cu 170°).", "The formation energy is relative to bcc Ba, fcc Pb, hcp Y (ferromagnetic in r²SCAN, unlike the real metal; the moments lower that metal by about 40 meV per Y atom), fcc Cu and O₂ molecules.", "Another structure of this formula, one from the Materials Project in space group P2/m, lies 5 meV per atom above the crystal, which counts as a tie, and has nearly the same volume.", "The relaxed crystal is itself among the listed phases, one from the Materials Project, and the Materials Project or the COD lists a sample in its space group.", "The band gap is direct, at the zone-boundary point k = (0.5, 0.5, 0.5). Here k is in the reciprocal axes of the conventional cell.", "Spin–orbit coupling changes the gap by at most a third, and on average narrows the direct gaps by under a third of the least one, so the bands are taken not to be inverted by it. Its band edges weren't searched for again with spin–orbit coupling, so its gap with that may be too wide.", "Without a U, the gap in r²SCAN of a compound with moments on an open d shell can be several times too narrow."]}, "run_times": {"relaxation_and_ground_state": ["The learned potential PET-MAD, first guess at the structure, which DFT may not use (32 atoms): 15 s on 4 vCPUs (AMD EPYC).", "r²SCAN single point, 2 runs (32 atoms, 18 k-points, spin-polarised): 55 to 60 s each on 4 vCPUs (AMD EPYC).", "r²SCAN single point, 9 runs (light settings): from 25 s (32 atoms, 72 k-points) to 96 s (64 atoms, 36 k-points, spin-polarised) on 16 vCPUs (AMD EPYC), summing to 7.9 min.", "r²SCAN relaxation, 6 runs (32 atoms, spin-polarised): from 1.8 min to 2.3 min (both of those: 100 k-points, 6 steps) on 16 vCPUs (AMD EPYC), summing to 12 min.", "r²SCAN single point (32 atoms, 72 k-points, spin-polarised, light settings): 4.7 min on 16 vCPUs (AMD EPYC).", "r²SCAN single point with band energies, 3 runs (32 atoms, spin-polarised): from 32 s (32 k-points, bands at 13 k-points) to 2.9 min (100 k-points, bands at 127 k-points) on 16 vCPUs (AMD EPYC), summing to 4.6 min.", "r²SCAN+SOC single point with band energies (32 atoms, 32 k-points, bands at 13 k-points): 72 s on 16 vCPUs (AMD EPYC).", "Together these used 8.4 vCPU-hours."]}}